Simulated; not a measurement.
{"formula": "Ca3SiO5", "space_group": "R3m", "property": "piezoelectric response", "method": {"name": "r²SCAN, from the Berry phases and stresses of strained cells, the Born charges and the vibrations at Γ, at 0 K", "program": "dft", "known_error": "In our tests of r²SCAN on three crystals like wurtzite, d₃₃ was 2 to 20% from the measured one, and a soft crystal's coefficients, or those whose electrons' and atoms' parts largely cancel, can be much further off."}, "notes": ["The coefficients are the independent ones of one domain, in Voigt's notation, with x along a and y in the plane of a and b. e is for a held strain, and d for a free crystal.", "The remaining notes are on the crystal's structure and ground state.", "The gap in r²SCAN is typically 20 to 30% too narrow, by our tests."], "caution": "Some of these results are doubtful; see the notes after them.", "values": {"largest_longitudinal_e_C_per_m2": 0.33, "largest_longitudinal_d_pC_per_N": 1.3, "largest_shear_d_pC_per_N": 1.9, "size_of_hydrostatic_d_pC_per_N": 3.2, "largest_longitudinal_g_mV_m_per_N": 8.8, "largest_thickness_coupling_k2_percent": 0.4, "largest_shear_thickness_coupling_k2_percent": 0.2, "largest_clamped_film_e31f_C_per_m2": 0.26, "largest_harvesting_figure_GPa": 0.5, "e_C_per_m2": {"e15": -0.07, "e22": -0.07, "e31": 0.34, "e33": 0.33}, "d_pC_per_N": null, "elastic_constants_GPa": {"C11": 191, "C12": 105, "C13": 53.0, "C33": 178, "C44": 52.3, "C14": -4.6}}, "structure": {"cell": {"a": 7.028, "c": 25.458}, "sites": [["Ca", "9b", 0.158, 0.842, 0], ["Ca", "9b", 0.1745, 0.8255, 0.5463], ["Ca", "9b", 0.1749, 0.8251, 0.7792], ["Si", "3a", 0, 0, 0.2274], ["Si", "3a", 0, 0, 0.4492], ["Si", "3a", 0, 0, 0.6608], ["O", "3a", 0, 0, 0.0657], ["O", "3a", 0, 0, 0.291], ["O", "3a", 0, 0, 0.3862], ["O", "3a", 0, 0, 0.5955], ["O", "3a", 0, 0, 0.8141], ["O", "3a", 0, 0, 0.9413], ["O", "9b", 0.1256, 0.8744, 0.6833], ["O", "9b", 0.2061, 0.7939, 0.8748], ["O", "9b", 0.2084, 0.7916, 0.1393]], "relaxed_in": "r²SCAN", "starting_structure": "a calculated one from the Materials Project"}, "ground_state": {"method": "r²SCAN", "program": "dft", "energy_above_hull_meV_per_atom": 60, "magnetic_order": "none"}, "notes_on_the_results": {"notes": ["Strain coefficients, for a free crystal, as calculated but too unsure to count: d₁₅ = −1.3, d₂₂ = −0.7, d₃₁ = 0.9 and d₃₃ = 1.3 pC/N.", "The longitudinal e is largest in size along c, at +0.33 C/m². Of that, +0.09 comes from the electrons with the atoms held, and +0.24 from the atoms' shifts, to which the vibration at 153 cm⁻¹ (50% Ca, 40% O and 10% Si, by kinetic energy) gives +0.47.", "A plate's most nearly longitudinal thickness vibration has a coupling k² of up to 0.4%, with the plate's normal along c. Along it, the static permittivity with the cell held is 16.6, and the stiffness against stretching is 178 GPa. A shear thickness vibration's k² is up to 0.2%, with the normal along a.", "In a film that its substrate holds in the plane, the transverse coefficient e₃₁,f, which is the charge on its faces for a stretch in the plane, is up to 0.26 C/m² in size, with the film's normal along (x, y, z) = (0.00, −0.32, 0.95). The harvesting figure e₃₁,f²/ε is up to 0.5 GPa, with the normal along (x, y, z) = (0.00, −0.41, 0.91), where the film's relative permittivity is 15.8.", "The strain coefficients d are too unsure to count one by one, since together they would change by more than a quarter with C₁₁, C₂₂, … C₆₆ each 1 GPa stiffer and the vibrations stiffer by their likely error. Most of that change comes from the vibrations, the lowest of which is at 39 cm⁻¹. The largest longitudinal d is less sensitive, and is 1.3 pC/N in size, with the field along c. A plate's largest voltage coefficient g is less sensitive, and is 8.8 mV m/N in size, with the field along c. The largest shear coefficient is less sensitive, and is 1.9 pC/N in size, with the field along a. The hydrostatic coefficient, which is the polarisation that an equal pressure on all sides gives, is less sensitive, and is 3.2 pC/N in size. For a field along the polar axis, in whichever sense gives the larger result, the least of the three principal strain coefficients is 0.9 pC/N, so the crystal swells in every direction.", "The remaining notes are on the crystal's structure and ground state.", "Another structure of this formula, one from the Materials Project in space group P-1, lies 44 meV per atom below the crystal."]}, "run_times": {"this_property": ["r²SCAN DFPT Γ-point phonons, permittivity and Born charges with their ground state (27 atoms, 36 k-points): 18 min on 16 vCPUs (Intel Xeon).", "r²SCAN single point with Berry-phase polarisation (27 atoms, 4×4×4 k-mesh): 41 s on 4 vCPUs (AMD EPYC).", "r²SCAN single point with Berry-phase polarisation, 4 runs (27 atoms, 4×4×4 k-mesh): 27 s to 2.1 min each on 16 vCPUs, summing to 4.0 min.", "Together these used 5.9 vCPU-hours."]}}